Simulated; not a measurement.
{"material": "amorphous P₂O₅ on Ge", "family": "amorphous insulators on silicon, germanium and other cubic channels", "design": {"channel": "Ge", "host": "P", "guest": null, "share": 0.1, "nitrogen": 0}, "what": "one periodic stack of amorphous P₂O₅ and Ge(001), with two interfaces", "formula": "Ge88O111P38", "method": "A stack is periodic, with two abrupt interfaces on Ge(001), and has no native oxide, interlayer, hydrogen or fixed charge. The insulator has just enough extra anions to take the electrons of the faces' cut bonds. The insulator was melted and quenched between the faces by the learned potential PET-MAD, with every mass set to 25 u, under restraints that keep the channel whole, its back bonds free of anions, the anions apart and the film unpolarised. Then r²SCAN relaxed it for up to about eight steps at one k-point, with the channel's inner planes held, and lined up the two sides by the potentials at their atoms. The insulator's edges are medians over 6 cells of the glass alone, which PET-MAD quenched and r²SCAN relaxed. They are from PBE0 with 1/ε∞ of exact exchange, in one snapshot of PET-MAD's zero-point and 300 K vibrations. The channel's edges are HSE06's at r²SCAN's lattice, with the valence edge raised as spin–orbit coupling raises r²SCAN's. The code is our DFT code, but for the channel's lattice and spin–orbit shift and the glass's ε∞, which are VASP's.", "check_against_measurements": {"summary": "This method failed its check, against internal photoemission from one group on 12 channels and photoemission from seven groups on silicon. Between channels, a change in the insulator's conduction edge over the channel's valence edge was 0.68 eV off (root mean square), where 0.5 was allowed and predicting no change gives 0.70. A change of insulator was 0.69 eV off for electrons, against 0.64, and 0.87 for holes, against 0.92. Without silica, both were about twice as far off as predicting no change. Against internal photoemission, the conduction edges of insulators other than silica lay 0.5 eV too low on silicon, on average, and 0.5 eV too high on germanium. Barriers for holes were 0.7 eV too high on average, and Al₂O₃'s and HfO₂'s on silicon 0.9 to 2.3 eV too high. Nine of the alloy channels weren't compared, SiGe among them. The channel's gap, which the barrier for electrons subtracts, is unchecked, as are the density, the permittivity and the bonds.", "properties": {}}, "caveats": ["The potential feels no long-range field, and it sets where the ions near the interface end up, and so the interface's dipole. Melting eight pairs again in r²SCAN moved their mean barriers by up to 0.7 eV, and the standard errors leave that out.", "A stack has a gap if r²SCAN gives it over 0.3 eV at its one k-point. The others are averaged in, and the mean is unsound if they are the majority.", "By our own rule, a cell is partly crystallised if its cations' strongest Bragg peak is over half a perfect crystal's. Glassy ones have 0.15 to 0.4 of it, and some lie between.", "The hybrid's gaps of these glasses can miss those of real films by about 2 eV either way. Silica's is 9.9 eV against a measured 8.9 (Afanas'ev and Stesmans, 2000)."], "this_stack": {"electron_barrier_ev": null, "hole_barrier_ev": null, "r2scan_gap_at_one_k_point_ev": 0.115}, "mean_of_all_stacks": {"electron_barrier_ev": null, "hole_barrier_ev": null, "percent_with_a_gap": 20.0}, "partly_crystallised": false, "strongest_bragg_peak_of_the_cations": 0.237, "mean_atom_of_the_channel_faces": {"bonds_to_insulator_anions": 2.188, "bonds_to_insulator_cations": 0.0, "bonds_along_the_face": 0.0, "share_with_under_four_bonds": 0.0}, "largest_force_left_ev_angstrom": 0.136, "quench_ps": 14.1, "structure_from_learned_potential": {"lattice_angstrom": [[11.361, 0.0, 0.0], [0.0, 11.361, 0.0], [0.0, 0.0, 39.471]], "sites_fractional": [["Ge", 0.0392, 0.0172, 0.3611], ["Ge", 0.2415, 0.2294, 0.3616], ["Ge", 0.009, 0.5214, 0.367], ["Ge", 0.3087, 0.7976, 0.3547], ["Ge", 0.5074, 0.9948, 0.3512], ["Ge", 0.6606, 0.2116, 0.3728], ["Ge", 0.514, 0.5106, 0.3564], ["Ge", 0.7029, 0.7297, 0.3624], ["Ge", 0.1276, 0.38, 0.3288], ["Ge", 0.3781, 0.1318, 0.3221], ["Ge", 0.1394, 0.8825, 0.3208], ["Ge", 0.3822, 0.6284, 0.3222], ["Ge", 0.6317, 0.3651, 0.3255], ["Ge", 0.8675, 0.1322, 0.3347], ["Ge", 0.6316, 0.8696, 0.3188], ["Ge", 0.8648, 0.6273, 0.329], ["Ge", 0.9943, 0.25, 0.2924], ["Ge", 0.2566, 0.0076, 0.2856], ["Ge", 0.0002, 0.7493, 0.2902], ["Ge", 0.249, 0.5012, 0.2895], ["Ge", 0.503, 0.2542, 0.2874], ["Ge", 0.7634, 0.007, 0.2898], ["Ge", 0.5015, 0.7493, 0.2855], ["Ge", 0.7528, 0.4986, 0.2896], ["Ge", 0.125, 0.125, 0.2518], ["Ge", 0.375, 0.375, 0.2518], ["Ge", 0.125, 0.625, 0.2518], ["Ge", 0.375, 0.875, 0.2518], ["Ge", 0.625, 0.125, 0.2518], ["Ge", 0.875, 0.375, 0.2518], ["Ge", 0.625, 0.625, 0.2518], ["Ge", 0.875, 0.875, 0.2518], ["Ge", 0.0, 0.0, 0.2159], ["Ge", 0.25, 0.25, 0.2159], ["Ge", 0.0, 0.5, 0.2159], ["Ge", 0.25, 0.75, 0.2159], ["Ge", 0.5, 0.0, 0.2159], ["Ge", 0.75, 0.25, 0.2159], ["Ge", 0.5, 0.5, 0.2159], ["Ge", 0.75, 0.75, 0.2159], ["Ge", 0.125, 0.375, 0.1799], ["Ge", 0.375, 0.125, 0.1799], ["Ge", 0.125, 0.875, 0.1799], ["Ge", 0.375, 0.625, 0.1799], ["Ge", 0.625, 0.375, 0.1799], ["Ge", 0.875, 0.125, 0.1799], ["Ge", 0.625, 0.875, 0.1799], ["Ge", 0.875, 0.625, 0.1799], ["Ge", 0.0, 0.25, 0.1439], ["Ge", 0.25, 0.0, 0.1439], ["Ge", 0.0, 0.75, 0.1439], ["Ge", 0.25, 0.5, 0.1439], ["Ge", 0.5, 0.25, 0.1439], ["Ge", 0.75, 0.0, 0.1439], ["Ge", 0.5, 0.75, 0.1439], ["Ge", 0.75, 0.5, 0.1439], ["Ge", 0.125, 0.125, 0.1079], ["Ge", 0.375, 0.375, 0.1079], ["Ge", 0.125, 0.625, 0.1079], ["Ge", 0.375, 0.875, 0.1079], ["Ge", 0.625, 0.125, 0.1079], ["Ge", 0.875, 0.375, 0.1079], ["Ge", 0.625, 0.625, 0.1079], ["Ge", 0.875, 0.875, 0.1079], ["Ge", 0.0062, 0.9894, 0.0725], ["Ge", 0.2496, 0.2521, 0.0717], ["Ge", 0.9948, 0.5072, 0.071], ["Ge", 0.256, 0.7456, 0.0708], ["Ge", 0.507, 0.9934, 0.0701], ["Ge", 0.7536, 0.248, 0.0747], ["Ge", 0.5081, 0.4966, 0.073], ["Ge", 0.7498, 0.7498, 0.0685], ["Ge", 0.1214, 0.3821, 0.0372], ["Ge", 0.3815, 0.1283, 0.0375], ["Ge", 0.119, 0.8567, 0.0338], ["Ge", 0.4016, 0.6297, 0.0362], ["Ge", 0.64, 0.3748, 0.039], ["Ge", 0.8712, 0.1177, 0.0416], ["Ge", 0.6151, 0.8606, 0.0287], ["Ge", 0.8814, 0.629, 0.0297], ["Ge", 0.0183, 0.2202, 0.0076], ["Ge", 0.2397, 0.0088, 0.0064], ["Ge", 0.9591, 0.7948, 0.9866], ["Ge", 0.2565, 0.5101, 0.0073], ["Ge", 0.5183, 0.2518, 0.0038], ["Ge", 0.7163, 0.0368, 0.0035], ["Ge", 0.5425, 0.6747, 0.9826], ["Ge", 0.7615, 0.4801, 0.9962], ["O", 0.9392, 0.0594, 0.915], ["O", 0.2016, 0.6376, 0.9847], ["O", 0.9761, 0.4329, 0.8418], ["P", 0.9719, 0.4568, 0.7286], ["P", 0.8783, 0.1485, 0.8879], ["O", 0.5095, 0.2562, 0.3828], ["P", 0.4139, 0.4445, 0.9517], ["P", 0.9063, 0.5299, 0.8296], ["O", 0.0332, 0.1388, 0.4886], ["P", 0.1548, 0.908, 0.5527], ["O", 0.5695, 0.9935, 0.9], ["O", 0.6211, 0.0605, 0.3767], ["O", 0.7878, 0.7136, 0.7666], ["O", 0.0754, 0.8994, 0.3954], ["P", 0.9215, 0.0547, 0.9542], ["O", 0.7309, 0.9766, 0.4413], ["O", 0.9797, 0.7085, 0.4893], ["O", 0.4573, 0.2406, 0.6556], ["P", 0.8443, 0.22, 0.4311], ["O", 0.0167, 0.4672, 0.4111], ["O", 0.1504, 0.1135, 0.3754], ["O", 0.2, 0.9555, 0.9045], ["O", 0.5089, 0.7398, 0.724], ["P", 0.7222, 0.7746, 0.933], ["O", 0.2137, 0.563, 0.6887], ["O", 0.393, 0.8942, 0.8816], ["O", 0.9911, 0.9508, 0.9685], ["O", 0.1415, 0.1283, 0.0092], ["P", 0.5196, 0.5988, 0.7286], ["P", 0.2566, 0.8636, 0.878], ["O", 0.4024, 0.4197, 0.9139], ["O", 0.6122, 0.1402, 0.9887], ["O", 0.538, 0.406, 0.6134], ["O", 0.6659, 0.5825, 0.977], ["P", 0.6894, 0.9661, 0.8813], ["P", 0.7457, 0.3357, 0.9251], ["O", 0.7482, 0.8848, 0.9103], ["O", 0.8609, 0.9927, 0.4984], ["O", 0.3817, 0.0761, 0.916], ["O", 0.7903, 0.0354, 0.9617], ["O", 0.9443, 0.1582, 0.857], ["O", 0.4292, 0.458, 0.3911], ["O", 0.9605, 0.1764, 0.9664], ["O", 0.4569, 0.9762, 0.5024], ["P", 0.114, 0.7727, 0.3988], ["P", 0.1834, 0.6255, 0.8883], ["O", 0.1261, 0.7695, 0.5449], ["O", 0.6426, 0.1119, 0.4971], ["O", 0.4118, 0.5554, 0.582], ["O", 0.3033, 0.281, 0.4003], ["O", 0.146, 0.9428, 0.5877], ["O", 0.5172, 0.0515, 0.7203], ["O", 0.4641, 0.3288, 0.4437], ["O", 0.8312, 0.5569, 0.436], ["O", 0.669, 0.9195, 0.4964], ["O", 0.4137, 0.4562, 0.6638], ["O", 0.8884, 0.3401, 0.4481], ["P", 0.9994, 0.0216, 0.4984], ["P", 0.0989, 0.6049, 0.9592], ["O", 0.3466, 0.3589, 0.6068], ["P", 0.4458, 0.0242, 0.8832], ["P", 0.7416, 0.0341, 0.4794], ["P", 0.9908, 0.7987, 0.4607], ["O", 0.1632, 0.5707, 0.9255], ["O", 0.4745, 0.374, 0.549], ["P", 0.3434, 0.5718, 0.6732], ["O", 0.8551, 0.932, 0.3884], ["P", 0.8164, 0.5624, 0.8973], ["O", 0.9344, 0.1617, 0.4106], ["O", 0.2854, 0.5814, 0.6337], ["O", 0.6272, 0.5501, 0.7149], ["O", 0.0398, 0.9181, 0.4707], ["O", 0.3371, 0.7605, 0.5953], ["P", 0.0832, 0.6577, 0.5652], ["O", 0.8569, 0.266, 0.9089], ["O", 0.8146, 0.7789, 0.9606], ["O", 0.1817, 0.152, 0.9355], ["O", 0.8166, 0.5088, 0.798], ["O", 0.3971, 0.7004, 0.6695], ["O", 0.4937, 0.5802, 0.7677], ["O", 0.1122, 0.4272, 0.7316], ["P", 0.4315, 0.3302, 0.4082], ["O", 0.9556, 0.6433, 0.8095], ["P", 0.1326, 0.4487, 0.6914], ["P", 0.5788, 0.9994, 0.5186], ["O", 0.2629, 0.9229, 0.5301], ["O", 0.3316, 0.1386, 0.53], ["P", 0.3122, 0.6362, 0.5983], ["O", 0.6091, 0.6152, 0.3752], ["P", 0.4384, 0.35, 0.638], ["O", 0.6898, 0.9147, 0.848], ["O", 0.2458, 0.7516, 0.3963], ["O", 0.2953, 0.4213, 0.9704], ["P", 0.0682, 0.5907, 0.4949], ["P", 0.3233, 0.0379, 0.5072], ["P", 0.925, 0.4709, 0.4407], ["O", 0.0431, 0.5717, 0.5334], ["O", 0.8204, 0.5862, 0.8582], ["O", 0.5001, 0.885, 0.6773], ["O", 0.1992, 0.5919, 0.5767], ["O", 0.5963, 0.778, 0.9469], ["O", 0.3968, 0.5585, 0.7132], ["O", 0.9902, 0.6699, 0.5897], ["O", 0.9228, 0.5561, 0.9172], ["O", 0.5007, 0.3584, 0.969], ["O", 0.4837, 0.3581, 0.7772], ["P", 0.2535, 0.0481, 0.9305], ["P", 0.867, 0.622, 0.7774], ["O", 0.6981, 0.7924, 0.4063], ["O", 0.4454, 0.0951, 0.8531], ["O", 0.9976, 0.492, 0.4757], ["O", 0.2668, 0.0255, 0.474], ["O", 0.9551, 0.5767, 0.7487], ["O", 0.8866, 0.3666, 0.7359], ["O", 0.4519, 0.4332, 0.8504], ["P", 0.4202, 0.4669, 0.7825], ["O", 0.8023, 0.1557, 0.4638], ["O", 0.0467, 0.6843, 0.3771], ["O", 0.7349, 0.4502, 0.9013], ["O", 0.206, 0.8672, 0.8446], ["O", 0.3105, 0.8455, 0.7131], ["O", 0.4142, 0.8929, 0.3735], ["O", 0.5933, 0.0056, 0.5549], ["O", 0.0415, 0.7276, 0.953], ["O", 0.0813, 0.7398, 0.4369], ["O", 0.029, 0.5104, 0.9754], ["O", 0.6671, 0.026, 0.6678], ["P", 0.5676, 0.0029, 0.6896], ["O", 0.275, 0.539, 0.8739], ["O", 0.7309, 0.2576, 0.4114], ["O", 0.7521, 0.0887, 0.8864], ["O", 0.2532, 0.7442, 0.8987], ["O", 0.87, 0.81, 0.444], ["O", 0.2796, 0.9734, 0.9632], ["P", 0.7882, 0.8848, 0.4171], ["P", 0.4452, 0.4192, 0.5819], ["O", 0.9988, 0.4971, 0.6895], ["O", 0.0404, 0.9651, 0.5318], ["O", 0.6399, 0.2653, 0.9235], ["O", 0.1734, 0.3532, 0.6702], ["O", 0.4469, 0.5745, 0.9574], ["O", 0.7916, 0.3797, 0.9604], ["O", 0.4794, 0.6176, 0.8897], ["P", 0.4183, 0.5116, 0.8781], ["O", 0.7308, 0.6676, 0.9085], ["P", 0.418, 0.8004, 0.6987], ["O", 0.1884, 0.6094, 0.4843], ["O", 0.3025, 0.5027, 0.7923], ["O", 0.0778, 0.649, 0.8691]]}, "structure_after_r2scan": {"lattice_angstrom": [[11.361, 0.0, 0.0], [0.0, 11.361, 0.0], [0.0, 0.0, 39.471]], "sites_fractional": [["Ge", 0.0301, 0.014, 0.3589], ["Ge", 0.2272, 0.2312, 0.3607], ["Ge", 0.0018, 0.5195, 0.3667], ["Ge", 0.3032, 0.7985, 0.3534], ["Ge", 0.5012, 0.9984, 0.3499], ["Ge", 0.637, 0.2242, 0.3746], ["Ge", 0.5028, 0.5139, 0.3542], ["Ge", 0.6952, 0.7296, 0.3599], ["Ge", 0.1204, 0.3819, 0.3277], ["Ge", 0.3695, 0.1347, 0.3227], ["Ge", 0.1347, 0.8824, 0.3203], ["Ge", 0.3764, 0.6326, 0.3204], ["Ge", 0.62, 0.3646, 0.3255], ["Ge", 0.8615, 0.1382, 0.3348], ["Ge", 0.6289, 0.8751, 0.3178], ["Ge", 0.86, 0.6267, 0.3294], ["Ge", 0.9916, 0.2463, 0.2912], ["Ge", 0.2549, 0.0061, 0.2854], ["Ge", 0.999, 0.7465, 0.2899], ["Ge", 0.2466, 0.5002, 0.2886], ["Ge", 0.4984, 0.2502, 0.2868], ["Ge", 0.7657, 0.0096, 0.2891], ["Ge", 0.5017, 0.7507, 0.2847], ["Ge", 0.7498, 0.4953, 0.2899], ["Ge", 0.125, 0.125, 0.2518], ["Ge", 0.375, 0.375, 0.2518], ["Ge", 0.125, 0.625, 0.2518], ["Ge", 0.375, 0.875, 0.2518], ["Ge", 0.625, 0.125, 0.2518], ["Ge", 0.875, 0.375, 0.2518], ["Ge", 0.625, 0.625, 0.2518], ["Ge", 0.875, 0.875, 0.2518], ["Ge", 0.0, 0.0, 0.2159], ["Ge", 0.25, 0.25, 0.2159], ["Ge", 0.0, 0.5, 0.2159], ["Ge", 0.25, 0.75, 0.2159], ["Ge", 0.5, 0.0, 0.2159], ["Ge", 0.75, 0.25, 0.2159], ["Ge", 0.5, 0.5, 0.2159], ["Ge", 0.75, 0.75, 0.2159], ["Ge", 0.125, 0.375, 0.1799], ["Ge", 0.375, 0.125, 0.1799], ["Ge", 0.125, 0.875, 0.1799], ["Ge", 0.375, 0.625, 0.1799], ["Ge", 0.625, 0.375, 0.1799], ["Ge", 0.875, 0.125, 0.1799], ["Ge", 0.625, 0.875, 0.1799], ["Ge", 0.875, 0.625, 0.1799], ["Ge", 0.0, 0.25, 0.1439], ["Ge", 0.25, 0.0, 0.1439], ["Ge", 0.0, 0.75, 0.1439], ["Ge", 0.25, 0.5, 0.1439], ["Ge", 0.5, 0.25, 0.1439], ["Ge", 0.75, 0.0, 0.1439], ["Ge", 0.5, 0.75, 0.1439], ["Ge", 0.75, 0.5, 0.1439], ["Ge", 0.125, 0.125, 0.1079], ["Ge", 0.375, 0.375, 0.1079], ["Ge", 0.125, 0.625, 0.1079], ["Ge", 0.375, 0.875, 0.1079], ["Ge", 0.625, 0.125, 0.1079], ["Ge", 0.875, 0.375, 0.1079], ["Ge", 0.625, 0.625, 0.1079], ["Ge", 0.875, 0.875, 0.1079], ["Ge", 0.0036, 0.9921, 0.0724], ["Ge", 0.2448, 0.2548, 0.0717], ["Ge", 0.9936, 0.5103, 0.0705], ["Ge", 0.2508, 0.7489, 0.0697], ["Ge", 0.5022, 0.9974, 0.0703], ["Ge", 0.7508, 0.2499, 0.0748], ["Ge", 0.505, 0.4997, 0.0728], ["Ge", 0.7448, 0.7521, 0.0688], ["Ge", 0.1126, 0.3795, 0.0358], ["Ge", 0.3744, 0.1313, 0.0369], ["Ge", 0.1145, 0.8638, 0.0323], ["Ge", 0.3873, 0.6211, 0.0348], ["Ge", 0.6331, 0.3745, 0.039], ["Ge", 0.8647, 0.117, 0.0412], ["Ge", 0.6073, 0.8617, 0.0293], ["Ge", 0.8723, 0.6306, 0.0298], ["Ge", 0.0081, 0.218, 0.0068], ["Ge", 0.2316, 0.0166, 0.005], ["Ge", 0.9485, 0.7985, 0.9877], ["Ge", 0.2444, 0.5036, 0.0041], ["Ge", 0.5101, 0.2553, 0.0035], ["Ge", 0.7056, 0.0381, 0.0046], ["Ge", 0.5266, 0.6767, 0.9852], ["Ge", 0.7505, 0.4829, 0.9971], ["O", 0.9158, 0.0594, 0.9146], ["O", 0.186, 0.6341, 0.9837], ["O", 0.9197, 0.4202, 0.8462], ["P", 0.9004, 0.4095, 0.7291], ["P", 0.8473, 0.1447, 0.8878], ["O", 0.4872, 0.2612, 0.3854], ["P", 0.4054, 0.4506, 0.9494], ["P", 0.861, 0.5199, 0.8312], ["O", 0.0266, 0.1255, 0.4907], ["P", 0.1644, 0.8974, 0.5421], ["O", 0.5382, 0.9705, 0.8948], ["O", 0.6123, 0.0698, 0.3754], ["O", 0.7585, 0.6945, 0.7641], ["O", 0.0737, 0.893, 0.393], ["P", 0.9048, 0.0564, 0.9541], ["O", 0.7481, 0.9784, 0.4362], ["O", 0.9755, 0.7047, 0.4873], ["O", 0.4132, 0.2122, 0.6617], ["P", 0.8272, 0.2191, 0.4319], ["O", 0.0055, 0.4571, 0.4099], ["O", 0.1422, 0.1104, 0.3736], ["O", 0.175, 0.9583, 0.9053], ["O", 0.4392, 0.6947, 0.7405], ["P", 0.7012, 0.7766, 0.9358], ["O", 0.1492, 0.513, 0.6995], ["O", 0.3503, 0.9056, 0.8711], ["O", 0.9768, 0.9544, 0.9686], ["O", 0.1396, 0.1405, 0.0037], ["P", 0.4453, 0.5528, 0.746], ["P", 0.2143, 0.8739, 0.8749], ["O", 0.4014, 0.4272, 0.9105], ["O", 0.6013, 0.1406, 0.989], ["O", 0.4928, 0.3986, 0.6273], ["O", 0.6508, 0.5857, 0.9805], ["P", 0.6681, 0.9588, 0.8807], ["P", 0.7252, 0.3371, 0.9257], ["O", 0.7218, 0.8834, 0.9118], ["O", 0.8451, 0.9878, 0.4986], ["O", 0.3609, 0.076, 0.9103], ["O", 0.7748, 0.0356, 0.9623], ["O", 0.9064, 0.1515, 0.8559], ["O", 0.4065, 0.4651, 0.3869], ["O", 0.9456, 0.1784, 0.9655], ["O", 0.447, 0.9275, 0.4827], ["P", 0.115, 0.7685, 0.3973], ["P", 0.1579, 0.6284, 0.8865], ["O", 0.1437, 0.7562, 0.5456], ["O", 0.6183, 0.0816, 0.4914], ["O", 0.3668, 0.5522, 0.5969], ["O", 0.28, 0.291, 0.3996], ["O", 0.1925, 0.9611, 0.5725], ["O", 0.4967, 0.0029, 0.7292], ["O", 0.4345, 0.3554, 0.4432], ["O", 0.8252, 0.5534, 0.4351], ["O", 0.6653, 0.8941, 0.4861], ["O", 0.3539, 0.42, 0.6765], ["O", 0.8782, 0.3362, 0.449], ["P", 0.9847, 0.0089, 0.498], ["P", 0.0805, 0.6066, 0.9587], ["O", 0.3066, 0.3448, 0.6153], ["P", 0.4228, 0.0236, 0.8773], ["P", 0.7317, 0.0214, 0.4758], ["P", 0.9845, 0.7909, 0.4578], ["O", 0.1409, 0.5781, 0.924], ["O", 0.4459, 0.3833, 0.5615], ["P", 0.2822, 0.532, 0.6875], ["O", 0.8538, 0.9145, 0.3826], ["P", 0.7917, 0.568, 0.8984], ["O", 0.9139, 0.1579, 0.4109], ["O", 0.2262, 0.5498, 0.6458], ["O", 0.5533, 0.5029, 0.7329], ["O", 0.0176, 0.9166, 0.4667], ["O", 0.2752, 0.747, 0.6148], ["P", 0.0669, 0.6613, 0.5648], ["O", 0.8316, 0.2634, 0.9089], ["O", 0.7969, 0.7809, 0.9622], ["O", 0.1687, 0.1606, 0.9327], ["O", 0.7652, 0.4986, 0.8015], ["O", 0.3349, 0.6598, 0.6845], ["O", 0.419, 0.5424, 0.7849], ["O", 0.0342, 0.3597, 0.7329], ["P", 0.4059, 0.3439, 0.4077], ["O", 0.9209, 0.6187, 0.8079], ["P", 0.0689, 0.3989, 0.6947], ["P", 0.5549, 0.9552, 0.5056], ["O", 0.2399, 0.8943, 0.5098], ["O", 0.3232, 0.1035, 0.5005], ["P", 0.258, 0.6211, 0.6135], ["O", 0.6045, 0.6127, 0.3726], ["P", 0.3915, 0.3271, 0.6479], ["O", 0.6883, 0.9092, 0.8478], ["O", 0.2467, 0.7462, 0.3947], ["O", 0.2815, 0.4266, 0.9647], ["P", 0.0637, 0.5853, 0.4943], ["P", 0.3121, 0.9912, 0.4831], ["P", 0.9168, 0.466, 0.4406], ["O", 0.0396, 0.569, 0.5328], ["O", 0.7881, 0.5951, 0.8595], ["O", 0.4611, 0.8273, 0.6905], ["O", 0.1547, 0.5836, 0.5863], ["O", 0.5766, 0.7814, 0.9506], ["O", 0.3254, 0.5153, 0.7278], ["O", 0.9591, 0.6992, 0.5806], ["O", 0.9015, 0.567, 0.9168], ["O", 0.4864, 0.3645, 0.9685], ["O", 0.393, 0.3211, 0.7925], ["P", 0.2378, 0.0544, 0.9284], ["P", 0.8262, 0.5975, 0.7771], ["O", 0.6881, 0.7938, 0.4034], ["O", 0.442, 0.103, 0.8496], ["O", 0.9908, 0.4872, 0.4751], ["O", 0.2614, 0.962, 0.45], ["O", 0.9035, 0.5295, 0.75], ["O", 0.8006, 0.3346, 0.7349], ["O", 0.4216, 0.4478, 0.8459], ["P", 0.3491, 0.4333, 0.805], ["O", 0.7833, 0.1541, 0.4645], ["O", 0.0494, 0.6766, 0.3757], ["O", 0.7153, 0.452, 0.9021], ["O", 0.1421, 0.8794, 0.8451], ["O", 0.2625, 0.826, 0.7237], ["O", 0.4116, 0.8912, 0.3711], ["O", 0.5456, 0.9444, 0.5419], ["O", 0.0264, 0.7308, 0.9535], ["O", 0.0815, 0.7362, 0.4353], ["O", 0.0107, 0.5106, 0.9739], ["O", 0.6005, 0.9796, 0.6681], ["P", 0.5252, 0.952, 0.6966], ["O", 0.2579, 0.5436, 0.8755], ["O", 0.7159, 0.2642, 0.4124], ["O", 0.7198, 0.0852, 0.8891], ["O", 0.2241, 0.7507, 0.8943], ["O", 0.8664, 0.7944, 0.4387], ["O", 0.2725, 0.9851, 0.9612], ["P", 0.7887, 0.8762, 0.4129], ["P", 0.4072, 0.4184, 0.5946], ["O", 0.9372, 0.452, 0.691], ["O", 0.0285, 0.9353, 0.5285], ["O", 0.617, 0.2701, 0.9242], ["O", 0.1153, 0.3146, 0.6709], ["O", 0.4378, 0.5795, 0.9554], ["O", 0.7744, 0.3813, 0.9605], ["O", 0.4655, 0.6256, 0.885], ["P", 0.3967, 0.5214, 0.8771], ["O", 0.7034, 0.6668, 0.912], ["P", 0.3649, 0.7617, 0.7128], ["O", 0.1826, 0.6028, 0.4827], ["O", 0.2286, 0.4737, 0.8108], ["O", 0.0552, 0.6372, 0.8654]]}, "definitions": "The barrier for holes is the channel's valence edge less the insulator's, and that for electrons is the insulator's conduction edge less the channel's. By our own rule, the glass's valence edge passes over one filled level for every 20 anions, which in oxides usually puts it 0.2 to 0.7 eV under the highest, and with nitrogen can put it further. Its conduction edge passes over up to as many empty levels that are spread over fewer than ten atoms.", "notes_on_the_results": {"why_null": "Most of this design's stacks have no gap, so charge can cross their interfaces and pin the line-up. The mean barriers are left null, as are those of each stack with no gap."}, "run_times": ["r²SCAN and HSE06 on the channel's crystal in our DFT code (8 atoms): 44 s on 16 vCPUs (Intel Xeon).", "melt, quench and vibrations of the glass with PET-MAD, 6 runs (112 atoms): 2,227 to 4,585 s each on 4 vCPUs (AMD EPYC).", "r²SCAN relaxation of the glass in our DFT code, 6 runs (112 atoms): 419 to 1,302 s each on 16 vCPUs (AMD EPYC, Intel Xeon).", "levels of the glass in our DFT code, once with HSE06 and twice with dielectric-dependent PBE0, 6 runs (112 atoms): 231 to 445 s each on 16 vCPUs (AMD EPYC, Intel Xeon).", "melt and quench of the insulator on the channel with PET-MAD, 10 runs (237 atoms): 768 to 1,242 s each on 16 vCPUs (AMD EPYC, Intel Xeon).", "r²SCAN relaxation of the stack in our DFT code, 10 runs (237 atoms): 431 to 794 s each on 16 vCPUs (AMD EPYC, Intel Xeon)."]}